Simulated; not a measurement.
{"formula": "Mn3O2F4", "space_group": "P-1", "property": "refractive index and optical absorption", "method": {"name": "r²SCAN+U by independent particles, moved to HSE06's gap, without excitons, local fields, phonons or spin–orbit coupling", "program": "dft", "known_error": "We have no test on magnets, and in our tests on 54 other crystals with direct gaps over 1.2 eV, it missed the refractive index measured below the gap by 3% on average."}, "notes": ["HSE06 can hold up moments and open a false gap in a compound that is really a metal, as many with one d electron or a mixed valence are.", "The onsets share the error of HSE06's gap. In our tests on 44 magnetic insulators of 3d metals, HSE06 missed the measured gap, mostly an edge of absorption, by 0.7 eV on average, and was usually too wide.", "Coordinates of k are in the reciprocal axes of the conventional cell.", "The remaining notes are on the crystal's structure and ground state.", "In our tests on five chlorides and bromides, the gap in r²SCAN with a U was up to 1.5 eV too narrow. We have tested no fluoride, whose gap may be several eV too narrow.", "r²SCAN+U can choose the wrong magnetic order, or give one to a crystal that really has none."], "caution": "Some of these results are doubtful; see the notes after them.", "values": {"refractive_index_at_long_wavelengths": 2.2, "electronic_permittivity": 4.84, "refractive_index_at_589_nm": 2.67, "refractive_index_at_589_nm_by_polarisation": {"nearly perpendicular to the ac plane": 2.81, "at 41° from c": 2.56, "at 39° from a": 2.62}, "birefringence_at_long_wavelengths": 0.371, "birefringence_at_589_nm": 0.242, "abbe_number": null, "onset_of_direct_absorption_at_1_per_μm_eV": 1.52, "onset_above_band_gap_eV": 0.04, "onset_of_direct_absorption_at_10_per_μm_eV": 1.95, "direct_absorption_at_589_nm_per_μm": 21, "efficiency_of_an_ideal_solar_cell_0.5_μm_thick_by_direct_absorption_percent": 30.3}, "structure": {"cell": {"a": 4.687, "b": 5.695, "c": 7.869, "alpha": 87.23, "beta": 87.94, "gamma": 89.42}, "sites": [["Mn", "1a", 0, 0, 0], ["Mn", "1e", 0.5, 0.5, 0], ["Mn", "2i", 0.0303, 0.6668, 0.3184], ["Mn", "2i", 0.4515, 0.1663, 0.3243], ["O", "2i", 0.1814, 0.9443, 0.2126], ["O", "2i", 0.2945, 0.4665, 0.2127], ["F", "2i", 0.1913, 0.6148, 0.575], ["F", "2i", 0.2372, 0.2908, 0.9029], ["F", "2i", 0.2742, 0.7915, 0.8947], ["F", "2i", 0.2871, 0.1325, 0.5751]], "relaxed_in": "r²SCAN+U (U = 1.7 eV on Mn)", "starting_structure": "a calculated one from the Materials Project"}, "ground_state": {"method": "r²SCAN+U", "program": "dft", "energy_above_hull_meV_per_atom": 46, "magnetic_order": "ferromagnetic", "kind_of_order_is_decided_in_this_method": false}, "notes_on_the_results": {"notes": ["Every transition is moved up by 0.99 eV, which makes the least direct gap 1.51 eV, as in HSE06. That is also its band gap, to within 0.02 eV.", "The transition across r²SCAN+U's least direct gap, at the zone-boundary point k = (0.5, 0.5, 0.5), is weak: its Kane energy 2|p|²/m is 0.17 eV, as a mean over polarisations. No transition at that point up to 3.0 eV higher has a mean Kane energy of 1 eV.", "Some polarisation reaches 1 per μm at 1.51 eV, and at 1.72 eV all of them do, a spread of 0.22 eV. The first polarisation lies at 25° from b and the last at 45° from c, 90° apart.", "Up to 9 eV, the mean ε₂, smoothed by 0.1 eV, has 6 peaks, of which the lowest in energy and the most prominent are 4.9 at 2.1 eV, 4.7 at 2.5 eV, 2.0 at 6.5 eV and 2.2 at 8.9 eV.", "Light of 589 nm lies above the direct gap, so the index there is the real part of a complex one, which we haven't tested and which can change fast with the wavelength. The mean index doesn't rise from 656 nm to 486, where it is 2.75 and 1.99, so it has no Abbe number.", "The mean indices, the absorption, its onsets and the efficiency are from n and k averaged over the three principal polarisations, whose permittivities are the eigenvalues of the complex tensor. The electronic permittivity is the mean of those eigenvalues in the static limit, and so needn't be the mean index squared. At 589 nm the three polarisations have indices of 2.52, 2.61 and 2.89, and coefficients 4πk/λ of 4.7, 6.5 and 53 per μm. The principal polarisations aren't all linear here, so their indices differ from those of linear ones, which give the birefringence. The onsets that are given for single polarisations are for linear ones, which needn't be these. Where the polarisations differ much, a real film or powder can be far from their mean, depending on its grains' size and orientation.", "Sunlight (AM1.5G) offers 29.5 mA/cm² above the band gap of 1.49 eV, of which a film 500 nm thick on a mirror, with no reflection at its front, absorbs 27.7. With only the radiative loss of a perfect absorber with that gap, a film's efficiency would be 30.3%. That is as uncertain as the absorption near the edge.", "The shift exceeds the gap that it corrects, so the strength of the absorption near the edge is uncertain. Where that absorption is strong, the index is uncertain too, even at long wavelengths. In a magnet one shift for all transitions is crude, and those within an ion's own shell, which colour many such crystals, are missing.", "The remaining notes are on the crystal's structure and ground state.", "Another structure of this formula, one from the Materials Project in space group P4_2/mnm, lies 15 meV per atom below the crystal.", "The magnetic order is undecided, since the lowest states are too close to rank with confidence."]}, "run_times": {"this_property": ["HSE06 single point with band energies (18 atoms, 40 k-points, bands at 7 k-points, spin-polarised): 96 s on 16 vCPUs (Intel Xeon).", "r²SCAN+U single point with independent-particle optics (18 atoms, 180 k-points, 90-point k-mesh for the optics, 177 bands, k·p interpolation between the k-points, spin-polarised): 94 s on 16 vCPUs (Intel Xeon).", "r²SCAN+U single point with independent-particle optics (18 atoms, 180 k-points, 1 k-point for the optics, 53 empty bands, spin-polarised): 74 s on 16 vCPUs (Intel Xeon).", "Together these used 70 vCPU-minutes."]}}